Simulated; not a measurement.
{"formula": "Y2O3", "space_group": "Ia-3", "property": "point defect", "of": {"defect": "La on Y's site", "site": ["Y", "8a", 0, 0, 0]}, "method": {"name": "r²SCAN supercell at one k-point, searched from several starting structures in PBEsol, corrected for its size, and set against HSE06's band edges, with the energies of the states that are stable or nearly so from a larger supercell of 160 atoms", "program": "VASP 6.6.1, with our DFT code for the band edges and the permittivity, and pydefect 0.10.1 for the correction", "known_error": "This sort of defect wasn't checked systematically, but donors' levels deeper than 0.1 eV were 0.4 eV from measured ones on average, and anion vacancies' 0.6 eV; formation energies were 0.5 eV off for Schottky and Frenkel pairs, nearly all in halides, and a like calculation of neutral oxygen vacancies was 0.8 eV off; those tests had no larger supercell."}, "notes": ["Where La has a partly filled d or f shell, its levels are less sure, since r²SCAN misplaces such a shell.", "The remaining notes are on the crystal's structure and ground state.", "The gap in r²SCAN is typically 20 to 30% too narrow, by our tests."], "caution": "Some of these results are doubtful; see the notes after them.", "structure": {"cell": {"a": 10.61}, "sites": [["Y", "8a", 0, 0, 0], ["Y", "24d", 0.2826, 0, 0.25], ["O", "48e", 0.0983, 0.1408, 0.6299]], "relaxed_in": "r²SCAN", "starting_structure": "a measured one from the Crystallography Open Database"}, "values": {"host_band_gap_eV": 5.65, "stable_charges": [0, -1], "transition_levels": [{"charges": "0/-1", "above_valence_band_eV": 5.29, "below_conduction_band_eV": 0.36}], "formation_energy_with_fermi_level_at_valence_band_top_eV": {"0": 0.28, "-1": 5.57, "-2": 11.41}, "formation_energy_with_fermi_level_in_mid_gap_eV": 0.28, "growth_for_these_energies": {"favours_the_defect": "most", "chemical_potentials_from_elements_at_0_K_eV": {"La": -7.56, "Y": -8.03}, "in_equilibrium_with": ["solid La₂O₃ from the Materials Project"]}, "unpaired_electrons": {"0": 0, "-1": 1}}, "ground_state": {"method": "r²SCAN", "program": "our DFT code", "energy_above_hull_meV_per_atom": 0, "magnetic_order": "none"}, "notes_on_the_results": {"notes": ["Charges from +2 to −2 were calculated, in a supercell of 80 atoms whose images lie 10.6 Å apart. There, at one mean-value k-point, away from Γ, VASP relaxed 58 defect structures with PBEsol, and then, with r²SCAN, the best at each charge that the defect held. A relaxation stops, often at its first step in the second functional, once it is predicted to gain under 4 meV more in the first or 8 meV in the second, and that gain is counted. One that runs out of steps may have up to 50 meV left. The size correction (after Kumagai and Oba) uses a static permittivity of 12.8. Each of two sites of Y had its own search through the charges. The numbers here are for the site Y1, on which the defect costs least in r²SCAN, to within 0.1 eV, in mid-gap.", "Aligned by the mean electrostatic potential, HSE06's valence-band top lies 0.74 eV below r²SCAN's, and its conduction-band bottom 0.24 eV above r²SCAN's, whose gap is 4.67 eV with the supercell's settings. Unless it is said below, a deep level stays put while those edges move, so its depth changes by that edge's shift.", "With r²SCAN, VASP also relaxed the states that are stable or nearly so in a larger supercell, of 160 atoms whose images lie 15.0 Å apart, and corrected them likewise. That changed their energies by 0.00 eV at +1 with the hole trapped, 0.00 eV at 0, −0.05 eV at −1 and −0.06 eV at −2. The results include those changes, while the structures, the relaxation that follows a capture and any other state's energy are the first cell's. Counting from the valence-band top, the first cell alone gave (+1/0) at 0.63 eV; (0/−1) at 5.34 eV. Not all of that is settled.", "At a charge of 0, it has 6 O at 2.39 Å, where Y had 6 O at 2.28 Å. At a charge of −1, with one unpaired electron and 74% of the atoms' spin on one La and three Y, it has 6 O at 2.40 to 2.47 Å, where Y had 6 O at 2.28 Å. At a charge of +1 the defect has the localised hole. It is shared by two O, which close from 2.86 to 2.56 Å and hold 46% and 30% of its orbital.", "At a charge of +2 it or the atoms near it can rearrange, but the best such structure that was found misses being stable by 0.78 eV where it comes nearest: it has 6 O at 2.29 to 2.50 Å, where Y had 6 O at 2.28 Å, and lies 0.5 Å off the site, and one O atom has moved 1.5 Å off its site.", "The following capture's numbers are only for information, and aren't settled, since the energy of one of its two charges isn't. At a charge of +1 the defect can capture an electron from the conduction-band bottom, which frees 5.02 eV. The atoms then move, by 2.5 amu^½ Å in mass-weighted distance, and give 1.12 eV to phonons, so the emission peaks at 3.90 eV. Of that relaxation, 0.32 eV is the correction for the cell's size, mostly for the ions' polarisation beyond it. The motion and its forces are only those within the cell. By the forces that set off that motion, the phonons' mean energy is 50 meV, and so the Huang–Rhys factor is 22. That makes the band 0.56 eV wide at half its height in the cold, and 0.65 eV at 300 K. The two states' parabolas cross 3.4 eV up, which is the classical barrier to capture without light. Any error in HSE06's gap passes into these energies.", "The levels on the other site are only for information, and are from r²SCAN's energies in the first supercell, counted from HSE06's valence-band top. On Y2 it costs 0.01 eV more in mid-gap, and has (+1/0) at 0.59 eV; (0/−1) at 5.35 eV.", "A hole traps itself beside it by 0.63 eV, and in the perfect crystal by 0.51 eV, so the defect hardly binds it, and the energy and levels at a charge of +1 aren't counted.", "These numbers aren't settled, and are only for information. With the Fermi level at the valence-band top, the formation energy came out at 0.43 eV at a charge of +2 and −0.35 eV at +1. A localised carrier's energy is from an orbital of the distorted cell without it, and moves with its band edge from r²SCAN to HSE06. Counted from the valence-band top, the runs put the level (+1/0) at 0.63 eV.", "O₂ is taken as no richer than at 1000 K and 1 bar, and all else is at 0 K. With the Fermi level less than 0.08 eV below the conduction-band bottom its energy is below zero, so it would form until it had pushed the Fermi level back.", "By this method, the last electron at a charge of −1 is bound hardly more deeply, if at all, than one that traps itself in the perfect crystal, which gains perhaps 0.41 eV with its self-interaction avoided. So it may belong or pass to the host, and that charge may not be stable. An electron that might trap itself beside it wasn't sought. Only the nearest neighbours are listed, so longer bonds may be left out. An element's sites are numbered in the order in which the structure lists them. HSE06 often makes so wide a gap too narrow, by a few tenths of an eV or, in the widest, by over 2 eV, so levels may lie further from one edge or both than is given, and one just inside the true gap may be missed. The edges' error also passes into the formation energies of charged states, and of those with a shallow or localised carrier.", "The remaining notes are on the crystal's structure and ground state.", "Only estimates put some other structures of this formula higher, so one may still be lower. They rest partly on a stored DFT result in ABINIT's r²SCAN, shifted by a fit to the scale of our DFT code's r²SCAN, and partly on structures that a learned potential relaxed, and DFT didn't."]}, "run_times": {"this_property": ["Our DFT code, r²SCAN single point (40 atoms, 3×3×3 k-mesh): 11 s on 4 vCPUs (Intel Xeon 6975P-C).", "Our DFT code, HSE06 single point with band energies (40 atoms, 2×2×2 k-mesh, bands at 2 k-points): 1.7 min on 16 vCPUs (AMD EPYC).", "Our DFT code, r²SCAN single point with band energies (40 atoms, 32 k-points, bands at 4 k-points): 79 s on 4 vCPUs (AMD EPYC 7R43).", "Our DFT code, r²SCAN DFPT Γ-point phonons, permittivity and Born charges with their ground state (40 atoms, 3×3×3 k-mesh, further k-points of its own for the field's response): 6 s on one H100 GPU.", "pydefect, finite-size charge corrections, 75 runs: 2 to 6 s each on 4 vCPUs, summing to 3.1 min.", "Its runs, timed or not, include those on the perfect crystal, and any on an element, but not those behind its hull of competing phases."]}}